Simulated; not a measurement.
{"formula": "Cs3LiCu2Br8", "space_group": "C2/m", "property": "Bader charges", "method": {"name": "r²SCAN+U+rVV10 (U = 3 eV on Cu), with Bader's analysis of the density", "program": "our DFT code", "known_error": "In our tests on over 100 crystals, our DFT code's and VASP's mean charges of an element differed by 0.01 e in the median, and by about 0.3 e at most, in perchlorates, where our DFT code's match a calculation with all the electrons."}, "notes": ["Sites are numbered by element in the order of the structure's list, and are given only where an element's atoms differ by 0.05 e or more.", "A Bader charge is not an oxidation state: in a salt it's usually smaller, and in an alloy it also counts how the atoms share the space.", "Our own script averages the atoms' charges, and gives any maximum of the density on a bond between two like atoms of a non-metal or metalloid to those atoms.", "The remaining notes are on the crystal's structure and ground state.", "In our tests on five chlorides and bromides, the gap in r²SCAN with a U was up to 1.5 eV too narrow.", "r²SCAN+U+rVV10 can choose the wrong magnetic order, or give one to a crystal that really has none.", "With a U, an order of the d orbitals can distort a crystal far more than it really does."], "values": {"mean_charges_e": {"Cs": 0.86, "Li": 0.91, "Cu": 0.78, "Br": -0.63}, "charges_of_unlike_sites_e": {"Br1": -0.65, "Br2": -0.56, "Br3": -0.66}, "mean_basin_volumes_Å3": {"Cs": 39.1, "Li": 4.0, "Cu": 14.2, "Br": 39.7}}, "structure": {"cell": {"a": 12.648, "b": 7.626, "c": 9.737, "beta": 95.52}, "sites": [["Cs", "2a", 0, 0, 0], ["Cs", "4i", 0.3506, 0, 0.6356], ["Li", "2c", 0, 0, 0.5], ["Cu", "4i", 0.3189, 0, 0.2248], ["Br", "4i", 0.1599, 0, 0.3351], ["Br", "4i", 0.3443, 0, 0.9928], ["Br", "8j", 0.0964, 0.2344, 0.6863]], "relaxed_in": "r²SCAN+U+rVV10 (U = 3 eV on Cu)", "starting_structure": "a calculated one from the Alexandria database"}, "ground_state": {"method": "r²SCAN+U+rVV10", "program": "our DFT code", "energy_above_hull_meV_per_atom": 52, "magnetic_order": "antiferromagnetic"}, "notes_on_the_results": {"notes": ["The remaining notes are on the crystal's structure and ground state.", "The crystal's relaxation began in space group P-3m1 with 14 atoms in the primitive cell, and didn't keep that symmetry."]}, "run_times": {"this_property": ["Our DFT code, r²SCAN+U+rVV10 single point with Bader charges (28 atoms, 45 k-points, spin-polarised): 1.7 min on 16 vCPUs (Intel Xeon)."]}}